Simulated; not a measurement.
{"formula": "C15H12ClN5O", "space_group": "P2_1", "property": "refractive index and optical absorption", "method": {"name": "r²SCAN+rVV10 by independent particles, moved to HSE06's gap, without excitons, local fields, phonons or spin–orbit coupling", "program": "dft", "known_error": "In our tests on three crystals of molecules or rare-gas atoms the refractive index was 6 to 9% too high, partly because their relaxed cells are denser than the measured ones."}, "notes": ["Local fields, which are strong in a molecule or a molecular ion, would lower the index most along its bonds, and can halve the birefringence, though they hardly changed a carbonate's.", "The onsets rest on HSE06's gap, which is too narrow in such crystals, and leave out excitons, which lower a real edge and so take back much of that error, or reverse it. In our two tests, that gap lay 0.3 and 0.4 eV above the measured edge of absorption.", "Coordinates of k are in the reciprocal axes of the conventional cell.", "The remaining notes are on the crystal's structure and ground state.", "In a crystal of molecules, the gap in r²SCAN+rVV10 was typically 35 to 45% narrower than by G₀W₀ in our tests."], "values": {"refractive_index_at_long_wavelengths": 1.84, "electronic_permittivity": 3.39, "refractive_index_at_589_nm": 1.91, "refractive_index_at_589_nm_by_polarisation": {"at 21° from a": 1.78, "along b": 1.92, "at 26° from c": 2.03}, "birefringence_at_long_wavelengths": 0.201, "birefringence_at_589_nm": 0.252, "abbe_number": 15, "onset_of_direct_absorption_at_1_per_μm_eV": 3.89, "onset_above_band_gap_eV": 0.09, "onset_of_direct_absorption_at_10_per_μm_eV": 3.99, "direct_absorption_at_589_nm_per_μm": 0, "efficiency_of_an_ideal_solar_cell_0.5_μm_thick_by_direct_absorption_percent": 0.1}, "structure": {"cell": {"a": 4.598, "b": 11.402, "c": 13.06, "beta": 95.18}, "sites": [["C", "2a", 0.0115, 0, 0.4704], ["C", "2a", 0.0019, 0.8729, 0.8362], ["C", "2a", 0.0301, 0.631, 0.6742], ["C", "2a", 0.0903, 0.0312, 0.3744], ["C", "2a", 0.1371, 0.3188, 0.0735], ["C", "2a", 0.1869, 0.5676, 0.4792], ["C", "2a", 0.2261, 0.7, 0.626], ["C", "2a", 0.2728, 0.5299, 0.3797], ["C", "2a", 0.2744, 0.7843, 0.0648], ["C", "2a", 0.3016, 0.668, 0.5293], ["C", "2a", 0.2741, 0.2866, 0.7829], ["C", "2a", 0.349, 0.8925, 0.1095], ["C", "2a", 0.3501, 0.1797, 0.8273], ["C", "2a", 0.4201, 0.6797, 0.0947], ["C", "2a", 0.4216, 0.391, 0.8144], ["H", "2a", 0.0254, 0.1542, 0.2494], ["H", "2a", 0.0982, 0.9213, 0.5083], ["H", "2a", 0.0945, 0.2913, 0.7232], ["H", "2a", 0.2229, 0.3894, 0.0282], ["H", "2a", 0.2428, 0.977, 0.3368], ["H", "2a", 0.238, 0.9731, 0.0851], ["H", "2a", 0.2355, 0.0996, 0.8043], ["H", "2a", 0.3208, 0.263, 0.1003], ["H", "2a", 0.3163, 0.7788, 0.6627], ["H", "2a", 0.4072, 0.4278, 0.2218], ["H", "2a", 0.3498, 0.4728, 0.7783], ["H", "2a", 0.493, 0.5501, 0.3594], ["O", "2a", 0.2656, 0.8675, 0.8291], ["N", "2a", 0.0708, 0.7499, 0.9889], ["N", "2a", 0.0922, 0.6334, 0.9721], ["N", "2a", 0.0894, 0.4708, 0.3203], ["N", "2a", 0.189, 0.4267, 0.2333], ["N", "2a", 0.2987, 0.5902, 0.0351], ["Cl", "2a", 0.4637, 0.2586, 0.5317]], "relaxed_in": "r²SCAN+rVV10", "starting_structure": "a measured one from the Crystallography Open Database"}, "ground_state": {"method": "r²SCAN+rVV10", "program": "dft", "energy_above_hull_meV_per_atom": 305, "magnetic_order": "none"}, "notes_on_the_results": {"notes": ["Every transition is moved up by 0.78 eV, which makes the least direct gap 3.89 eV, as in HSE06. The band gap in HSE06 is 3.81 eV, and without phonons nothing is absorbed between the two.", "The transition across r²SCAN+rVV10's least direct gap, at the zone-boundary point k = (0, 0, 0.5), is weak: its Kane energy 2|p|²/m is 0.21 eV, as a mean over polarisations. That is summed over the 2 transitions within about 0.03 eV of the lowest. The first transition at that point whose mean Kane energy is 1 eV or more lies 0.13 eV higher.", "Some polarisation reaches 1 per μm at 3.89 eV, and at 4.03 eV all of them do, a spread of 0.14 eV. The first polarisation lies along b and the last along a, 90° apart.", "Up to 11 eV, the mean ε₂, smoothed by 0.1 eV, has 7 peaks, of which the lowest in energy and the most prominent are 5.5 at 4.2 eV, 4.6 at 5.2 eV, 3.2 at 6.0 eV and 3.1 at 6.5 eV.", "The remaining notes are on the crystal's structure and ground state.", "Its volume ends 6% smaller than in the measured structure from which it began. The calculation leaves out thermal and zero-point expansion."]}, "run_times": {"this_property": ["HSE06 single point with band energies (68 atoms, 8 k-points, bands at 4 k-points): 46 s on 32 vCPUs (Intel Xeon).", "r²SCAN+rVV10 single point with independent-particle optics (68 atoms, 24 k-points, 275 bands, k·p interpolation between the k-points): 89 s on 16 vCPUs (Intel Xeon).", "r²SCAN+rVV10 single point with independent-particle optics (68 atoms, 24 k-points, 1 k-point for the optics, 95 empty bands): 74 s on 16 vCPUs (Intel Xeon).", "Together these used 68 vCPU-minutes."]}}